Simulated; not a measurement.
{"formula": "AlVO4", "space_group": "Cmcm", "property": "electronic permittivity and Born charges", "method": {"name": "HSE06 perturbation theory, with the ions held, on the structure from r²SCAN", "program": "dft", "known_error": "In our tests of HSE06 on 19 crystals without moments, the electronic permittivity was typically 2% from the measured one, and at worst 35% too low."}, "notes": ["The indices and the reflectance, at normal incidence, hold well below the gap and above the vibrations, and the polarisability is by Clausius and Mossotti's relation. A single permittivity is a mean over directions, and the single index and the reflectance follow from the mean electronic permittivity. The principal indices are listed lowest first, and the birefringence is their spread.", "Tensors have x along a and y in the plane of a and b, and a Born tensor is that of the atom at its site's listed position, with a row for each direction of the field. An element's sites are numbered in the structure's order.", "The structure's stability wasn't tested in HSE06.", "The remaining notes are on the crystal's structure and ground state.", "In our tests on thirteen oxides of pentavalent V, the gap in r²SCAN was from 13% narrower than the measured one to 30% wider, and more often wider."], "caution": "The crystal's structure or ground state is in some doubt; see the notes after the results.", "values": {"electronic_permittivity": 3.69, "refractive_index": 1.92, "principal_refractive_indices": [1.891, 1.923, 1.95], "birefringence": 0.06, "reflectance_below_the_gap": 0.099, "electronic_polarisability_Å3_per_formula_unit": 7.29, "electronic_permittivity_tensor": [[3.8, 0, 0], [0, 3.7, 0], [0, 0, 3.57]], "born_charges_e": [{"site": "Al", "mean": 3.67, "tensor": [[4.0, 0, 0], [0, 3.8, -1.29], [0, 1.11, 3.22]]}, {"site": "V", "mean": 3.74, "tensor": [[3.91, 0, 0], [0, 3.68, 0], [0, 0, 3.64]]}, {"site": "O1", "mean": -1.59, "tensor": [[-0.85, 0, 0], [0, -2.03, -0.78], [0, -1.3, -1.9]]}, {"site": "O2", "mean": -2.12, "tensor": [[-3.11, 1.0, 0], [1.05, -1.71, 0], [0, 0, -1.54]]}]}, "structure": {"cell": {"a": 5.497, "b": 8.067, "c": 5.822}, "sites": [["Al", "4a", 0, 0, 0], ["V", "4c", 0, 0.3578, 0.25], ["O", "8f", 0, 0.2334, 0.0257], ["O", "8g", 0.2286, 0.9807, 0.25]], "relaxed_in": "r²SCAN", "starting_structure": "a calculated one from the Alexandria database"}, "ground_state": {"method": "r²SCAN", "program": "dft", "energy_above_hull_meV_per_atom": 21, "magnetic_order": "none"}, "notes_on_the_results": {"notes": ["The remaining notes are on the crystal's structure and ground state.", "The crystal lies 21 meV per atom above another structure of this formula, one from the Materials Project in space group P-1."]}, "run_times": {"this_property": ["HSE06 single point (12 atoms, 3×3×3 k-mesh): 6 s on 16 vCPUs (Intel Xeon).", "HSE06 DFPT permittivity and Born charges with their ground state (12 atoms, 3×3×3 k-mesh, further k-points of its own for the field's response): 32 s on 16 vCPUs (Intel Xeon).", "Together these used 10 vCPU-minutes."]}}